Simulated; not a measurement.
{"formula": "Cu2GaSe2S", "space_group": "Cc", "property": "Bader charges", "method": {"name": "r²SCAN, with Bader's analysis of the density", "program": "our DFT code", "known_error": "In our tests on over 100 crystals, our DFT code's and VASP's mean charges of an element differed by 0.01 e in the median, and by about 0.3 e at most, in perchlorates, where our DFT code's match a calculation with all the electrons."}, "notes": ["Sites are numbered by element in the order of the structure's list, and are given only where an element's atoms differ by 0.05 e or more.", "A Bader charge is not an oxidation state: in a salt it's usually smaller, and in an alloy it also counts how the atoms share the space.", "Our own script averages the atoms' charges, and gives any maximum of the density on a bond between two like atoms of a non-metal or metalloid to those atoms.", "Electrons between the atoms, as in an electride, count as an atom's unless the density has a maximum there."], "structure": {"cell": {"a": 6.703, "b": 11.556, "c": 6.662, "beta": 110.13}, "sites": [["Cu", "4a", 0, 0.0747, 0], ["Cu", "4a", 0.017, 0.2398, 0.5215], ["Ga", "4a", 0.0344, 0.4133, 0.0265], ["Se", "4a", 0.388, 0.0853, 0.1368], ["Se", "4a", 0.3929, 0.2557, 0.6416], ["S", "4a", 0.3959, 0.4179, 0.141]], "relaxed_in": "r²SCAN", "starting_structure": "a calculated one from the Open Quantum Materials Database"}, "values": {"mean_charges_e": {"Cu": 0.53, "Ga": 1.11, "Se": -0.67, "S": -0.82}, "charges_of_unlike_sites_e": {"Se1": -0.71, "Se2": -0.63}, "mean_basin_volumes_Å3": {"Cu": 14.1, "Ga": 14.0, "Se": 27.6, "S": 23.7}}, "ground_state": {"method": "r²SCAN", "program": "our DFT code", "energy_above_hull_meV_per_atom": 0, "magnetic_order": "none"}, "run_times": {"this_property": ["Our DFT code, r²SCAN single point with Bader charges (12 atoms, 448 k-points): 30 s on 16 vCPUs (AMD EPYC)."]}}